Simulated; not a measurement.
{"formula": "BaSr2Mg3", "space_group": "P4/mmm", "property": "plasma frequency and Fermi velocity", "method": {"name": "r²SCAN", "program": "The DFT code and BoltzTraP2 26.3.1", "known_error": "In our tests on 28 metals, its plasma frequencies missed the measured ones by 13% in the median and were mostly too high, most of all in the magnets Fe and FeSn, at 1.7 and 2.6 times the measured."}, "notes": ["BoltzTraP2 interpolated the bands from 216 irreducible k-points. The sums over the Fermi surface are at 300 K, without spin–orbit coupling. The plasma frequency is Drude's, unscreened. All electrons are taken to have one mean free path λ, which isn't calculated. Correlations that make electrons heavier are left out."], "structure": {"cell": {"a": 4.257, "c": 12.764}, "sites": [["Ba", "1a", 0, 0, 0], ["Sr", "2g", 0, 0, 0.3389], ["Mg", "1d", 0.5, 0.5, 0.5], ["Mg", "2h", 0.5, 0.5, 0.181]], "relaxed_in": "r²SCAN", "starting_structure": "a calculated one from the Alexandria database"}, "values": {"plasma_frequency_eV": 3.73, "rms_fermi_velocity_1e5_m_per_s": 5.03, "resistivity_times_mean_free_path_1e-16_ohm_m2": 20.0, "lowest_plasma_frequency_eV": 3.34, "highest_plasma_frequency_eV": 3.91, "resistivity_times_mean_free_path_along_best_axis_1e-16_ohm_m2": 17.9, "resistivity_times_mean_free_path_along_worst_axis_1e-16_ohm_m2": 25.9}, "ground_state": {"method": "r²SCAN", "program": "dft", "energy_above_hull_meV_per_atom": 41, "magnetic_order": "none"}, "notes_on_the_results": {"notes": ["The plasma frequency is 3.91 eV in the ab plane and 3.34 along c, with a root mean square of 3.73. On their own k-mesh, these sums have 0.81 states per eV and atom at the Fermi level.", "The resistivity times λ is 17.9 × 10⁻¹⁶ Ω m² in the ab plane and 25.9 along c, with a harmonic mean of 20.0."]}, "run_times": {"this_property": ["r²SCAN single point with band energies, 2 runs (6 atoms, 243 k-points): 12 s (bands at 45 k-points) and 12 s (bands at 105 k-points) on 4 vCPUs (AMD EPYC).", "r²SCAN single point with band energies, 3 runs (6 atoms, 243 k-points): from 9 s to 10 s (both of those: bands at 320 k-points) on 16 vCPUs (AMD EPYC), summing to 28 s.", "BoltzTraP2, band interpolation and Boltzmann transport, 3 runs (6 atoms, 6 bands): from 5 s (45 irreducible k-points) to 6 s (216 irreducible k-points) on 4 vCPUs (AMD EPYC), summing to 17 s.", "Together these used 10 vCPU-minutes."]}}